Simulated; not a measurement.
{"series": "On InF₃(01-12), one In atom takes one CH₃ after another", "what_changes": "their number", "about": "These values are gathered from the members' own records, and the series may have further members that aren't given here. A pair of members is compared in the methods that have both. The methods disagree on it if two put it in opposite orders, each by more than any stated margin, and it's otherwise too close to tell if one is within that margin. Signs are counted likewise. A percentage is null where the mean size is within the margin. Agreement between methods doesn't show that they're right.", "quantities": [{"quantity": "the energy to take up the last ligand from its acid, in eV", "methods_and_checks": ["A model of a step in thermal atomic layer etching. Materials and reagents are varied systematically, so this pair needn't be a known or workable etch. Each value is the energy of its equation's right side less the left, so a large positive one is a very unfavourable step. What isn't in square brackets is a gas. Each gas is the one written molecule, though some would condense or form dimers, as those of Al and Ga do strongly. Plane-wave PAW DFT, with no zero-point terms. Learned potentials proposed the structures, r²SCAN+rVV10 converged them, and any other method is a single point on those. RPBE has no dispersion term, so can put a state that dispersion binds, as it does a large adsorbed molecule, far too high. This sort missed our check against the temperatures at which chlorosilanes and TiCl₄ begin to etch fluoride powders, which tests only an order. Over 17 cases, the energy of an atom's whole removal from one flat face in r²SCAN+rVV10 put 28 of 38 like pairs (74%) in the measured order, where the mark was 75% and chance gives 50%. Those cases rest on seven slabs, and no other ligand or sort of surface was tested. With two or more ligands on the atom, one search alone can miss a far lower form. "], "members": [{"member": "1", "note": "[surface] + CH₄ → [In with 1 CH₃] + HF.", "r²SCAN+rVV10": 1.69, "HSE06-D3(BJ)": 1.46, "rev-vdW-DF2": 1.35, "RPBE": 1.42, "ωB97M-V": 1.61}, {"member": "2", "note": "[In with 1 CH₃] + CH₄ → [In with 2 CH₃] + HF. With 2 CH₃, a ligand is mainly bonded to a neighbouring In atom. By a learned potential, the surface with 2 CH₃ on its In atom and 2 F fewer is metastable by about 1.8 eV.", "r²SCAN+rVV10": 1.82, "HSE06-D3(BJ)": 1.78, "rev-vdW-DF2": 1.62, "RPBE": 2.19, "ωB97M-V": 1.77}, {"member": "3", "note": "[In with 2 CH₃] + CH₄ → [In with 3 CH₃] + HF. With 2 CH₃, a ligand is mainly bonded to a neighbouring In atom. With 3 CH₃, 1 CH₃ lies under the surface, and no way there was calculated. So that state's energy isn't that of binding on top. With 3 CH₃, a ligand is mainly bonded to a neighbouring In atom. By a learned potential, the surface with 3 CH₃ on its In atom and 3 F fewer is metastable by about 2.4 eV.", "r²SCAN+rVV10": 2.04, "HSE06-D3(BJ)": 1.8, "rev-vdW-DF2": 1.85, "RPBE": 1.91, "ωB97M-V": 1.97}], "agreement": {"margin": 0.03, "all methods but RPBE": {"on_each_member's_sign": {"agree": 3, "disagree": 0}, "on_each_pair's_order": {"agree": 2, "disagree": 0, "too_close_to_tell": 1}}, "all methods": {"on_each_member's_sign": {"agree": 3, "disagree": 0}, "on_each_pair's_order": {"agree": 2, "disagree": 1}}, "HSE06-D3(BJ) against r²SCAN+rVV10": {"on_each_member's_sign": {"agree": 3, "disagree": 0}, "on_each_pair's_order": {"agree": 2, "disagree": 0, "too_close_to_tell": 1}, "mean_difference": -0.17, "mean_absolute_difference_as_percent_of_the_mean_size": 9.2, "mean_absolute_difference_in_changes_between_members_as_percent_of_their_mean_size": 57.1}, "rev-vdW-DF2 against r²SCAN+rVV10": {"on_each_member's_sign": {"agree": 3, "disagree": 0}, "on_each_pair's_order": {"agree": 3, "disagree": 0}, "mean_difference": -0.243, "mean_absolute_difference_as_percent_of_the_mean_size": 13.2, "mean_absolute_difference_in_changes_between_members_as_percent_of_their_mean_size": 42.9}, "ωB97M-V against r²SCAN+rVV10": {"on_each_member's_sign": {"agree": 3, "disagree": 0}, "on_each_pair's_order": {"agree": 3, "disagree": 0}, "mean_difference": -0.0667, "mean_absolute_difference_as_percent_of_the_mean_size": 3.6, "mean_absolute_difference_in_changes_between_members_as_percent_of_their_mean_size": 8.6}, "RPBE against r²SCAN+rVV10": {"on_each_member's_sign": {"agree": 3, "disagree": 0}, "on_each_pair's_order": {"agree": 2, "disagree": 1}, "mean_difference": -0.01, "mean_absolute_difference_as_percent_of_the_mean_size": 13.9, "mean_absolute_difference_in_changes_between_members_as_percent_of_their_mean_size": 182.9}}}, {"quantity": "the energy for the atom to leave with its ligands, in eV", "methods_and_checks": ["A model of a step in thermal atomic layer etching. Materials and reagents are varied systematically, so this pair needn't be a known or workable etch. Each value is the energy of its equation's right side less the left, so a large positive one is a very unfavourable step. What isn't in square brackets is a gas. Each gas is the one written molecule, though some would condense or form dimers, as those of Al and Ga do strongly. Plane-wave PAW DFT, with no zero-point terms. Learned potentials proposed the structures, r²SCAN+rVV10 converged them, and any other method is a single point on those. RPBE has no dispersion term, so can put a state that dispersion binds, as it does a large adsorbed molecule, far too high. This sort missed our check against the temperatures at which chlorosilanes and TiCl₄ begin to etch fluoride powders, which tests only an order. Over 17 cases, the energy of an atom's whole removal from one flat face in r²SCAN+rVV10 put 28 of 38 like pairs (74%) in the measured order, where the mark was 75% and chance gives 50%. Those cases rest on seven slabs, and no other ligand or sort of surface was tested. With two or more ligands on the atom, one search alone can miss a far lower form. "], "members": [{"member": "1", "note": "[In with 1 CH₃] → [vacancy] + InF₂(CH₃).", "r²SCAN+rVV10": 3.59, "HSE06-D3(BJ)": 3.23, "rev-vdW-DF2": 2.82, "RPBE": 1.47, "ωB97M-V": 3.41}, {"member": "2", "note": "[In with 2 CH₃] → [vacancy] + InF(CH₃)₂. With 2 CH₃, a ligand is mainly bonded to a neighbouring In atom. By a learned potential, the surface with 2 CH₃ on its In atom and 2 F fewer is metastable by about 1.8 eV.", "r²SCAN+rVV10": 2.7, "HSE06-D3(BJ)": 2.26, "rev-vdW-DF2": 2.08, "RPBE": 0.2, "ωB97M-V": 2.5}, {"member": "3", "note": "[In with 3 CH₃] → [vacancy] + In(CH₃)₃. With 3 CH₃, 1 CH₃ lies under the surface, and no way there was calculated. So that state's energy isn't that of binding on top. With 3 CH₃, a ligand is mainly bonded to a neighbouring In atom. By a learned potential, the surface with 3 CH₃ on its In atom and 3 F fewer is metastable by about 2.4 eV.", "r²SCAN+rVV10": 2.04, "HSE06-D3(BJ)": 1.66, "rev-vdW-DF2": 1.56, "ωB97M-V": 1.78}]}, {"quantity": "the energy of the whole removal from this site, in eV", "methods_and_checks": ["A model of a step in thermal atomic layer etching. Materials and reagents are varied systematically, so this pair needn't be a known or workable etch. Each value is the energy of its equation's right side less the left, so a large positive one is a very unfavourable step. What isn't in square brackets is a gas. Each gas is the one written molecule, though some would condense or form dimers, as those of Al and Ga do strongly. Plane-wave PAW DFT, with no zero-point terms. Learned potentials proposed the structures, r²SCAN+rVV10 converged them, and any other method is a single point on those. RPBE has no dispersion term, so can put a state that dispersion binds, as it does a large adsorbed molecule, far too high. This sort missed our check against the temperatures at which chlorosilanes and TiCl₄ begin to etch fluoride powders, which tests only an order. Over 17 cases, the energy of an atom's whole removal from one flat face in r²SCAN+rVV10 put 28 of 38 like pairs (74%) in the measured order, where the mark was 75% and chance gives 50%. Those cases rest on seven slabs, and no other ligand or sort of surface was tested. With two or more ligands on the atom, one search alone can miss a far lower form. "], "members": [{"member": "1", "note": "[surface] + CH₄ → [vacancy] + InF₂(CH₃) + HF.", "r²SCAN+rVV10": 5.28, "HSE06-D3(BJ)": 4.7, "rev-vdW-DF2": 4.18, "RPBE": 2.89, "ωB97M-V": 5.02}, {"member": "2", "note": "[surface] + 2 CH₄ → [vacancy] + InF(CH₃)₂ + 2 HF.", "r²SCAN+rVV10": 6.22, "HSE06-D3(BJ)": 5.5, "rev-vdW-DF2": 5.05, "RPBE": 3.8, "ωB97M-V": 5.87}, {"member": "3", "note": "[surface] + 3 CH₄ → [vacancy] + In(CH₃)₃ + 3 HF.", "r²SCAN+rVV10": 7.59, "HSE06-D3(BJ)": 6.71, "rev-vdW-DF2": 6.38, "RPBE": 5.13, "ωB97M-V": 7.12}], "agreement": {"margin": 0.03, "all methods but RPBE": {"on_each_member's_sign": {"agree": 3, "disagree": 0}, "on_each_pair's_order": {"agree": 3, "disagree": 0}}, "all methods": {"on_each_member's_sign": {"agree": 3, "disagree": 0}, "on_each_pair's_order": {"agree": 3, "disagree": 0}}, "HSE06-D3(BJ) against r²SCAN+rVV10": {"on_each_member's_sign": {"agree": 3, "disagree": 0}, "on_each_pair's_order": {"agree": 3, "disagree": 0}, "mean_difference": -0.727, "mean_absolute_difference_as_percent_of_the_mean_size": 11.4, "mean_absolute_difference_in_changes_between_members_as_percent_of_their_mean_size": 13.0}, "rev-vdW-DF2 against r²SCAN+rVV10": {"on_each_member's_sign": {"agree": 3, "disagree": 0}, "on_each_pair's_order": {"agree": 3, "disagree": 0}, "mean_difference": -1.16, "mean_absolute_difference_as_percent_of_the_mean_size": 18.2, "mean_absolute_difference_in_changes_between_members_as_percent_of_their_mean_size": 4.8}, "ωB97M-V against r²SCAN+rVV10": {"on_each_member's_sign": {"agree": 3, "disagree": 0}, "on_each_pair's_order": {"agree": 3, "disagree": 0}, "mean_difference": -0.36, "mean_absolute_difference_as_percent_of_the_mean_size": 5.7, "mean_absolute_difference_in_changes_between_members_as_percent_of_their_mean_size": 9.1}, "RPBE against r²SCAN+rVV10": {"on_each_member's_sign": {"agree": 3, "disagree": 0}, "on_each_pair's_order": {"agree": 3, "disagree": 0}, "mean_difference": -2.42, "mean_absolute_difference_as_percent_of_the_mean_size": 38.1, "mean_absolute_difference_in_changes_between_members_as_percent_of_their_mean_size": 3.0}}}, {"quantity": "the energy of the whole removal from the bulk crystal, in eV", "methods_and_checks": ["A model of a step in thermal atomic layer etching. Materials and reagents are varied systematically, so this pair needn't be a known or workable etch. Each value is the energy of its equation's right side less the left, so a large positive one is a very unfavourable step. What isn't in square brackets is a gas. Each gas is the one written molecule, though some would condense or form dimers, as those of Al and Ga do strongly. Plane-wave PAW DFT, with no zero-point terms. Learned potentials proposed the structures, r²SCAN+rVV10 converged them, and any other method is a single point on those. RPBE has no dispersion term, so can put a state that dispersion binds, as it does a large adsorbed molecule, far too high. This sort missed our check against the temperatures at which chlorosilanes and TiCl₄ begin to etch fluoride powders, which tests only an order. Over 17 cases, the energy of an atom's whole removal from one flat face in r²SCAN+rVV10 put 28 of 38 like pairs (74%) in the measured order, where the mark was 75% and chance gives 50%. Those cases rest on seven slabs, and no other ligand or sort of surface was tested. With two or more ligands on the atom, one search alone can miss a far lower form. "], "members": [{"member": "1", "note": "[In's share of the crystal] + CH₄ → InF₂(CH₃) + HF.", "r²SCAN+rVV10": 4.09, "HSE06-D3(BJ)": 3.62, "rev-vdW-DF2": 3.27, "RPBE": 2.34, "ωB97M-V": 3.85}, {"member": "2", "note": "[In's share of the crystal] + 2 CH₄ → InF(CH₃)₂ + 2 HF.", "r²SCAN+rVV10": 5.03, "HSE06-D3(BJ)": 4.42, "rev-vdW-DF2": 4.14, "RPBE": 3.25, "ωB97M-V": 4.7}, {"member": "3", "note": "[In's share of the crystal] + 3 CH₄ → In(CH₃)₃ + 3 HF.", "r²SCAN+rVV10": 6.4, "HSE06-D3(BJ)": 5.63, "rev-vdW-DF2": 5.47, "RPBE": 4.58, "ωB97M-V": 5.95}], "agreement": {"margin": 0.03, "all methods but RPBE": {"on_each_member's_sign": {"agree": 3, "disagree": 0}, "on_each_pair's_order": {"agree": 3, "disagree": 0}}, "all methods": {"on_each_member's_sign": {"agree": 3, "disagree": 0}, "on_each_pair's_order": {"agree": 3, "disagree": 0}}, "HSE06-D3(BJ) against r²SCAN+rVV10": {"on_each_member's_sign": {"agree": 3, "disagree": 0}, "on_each_pair's_order": {"agree": 3, "disagree": 0}, "mean_difference": -0.617, "mean_absolute_difference_as_percent_of_the_mean_size": 11.9, "mean_absolute_difference_in_changes_between_members_as_percent_of_their_mean_size": 13.0}, "rev-vdW-DF2 against r²SCAN+rVV10": {"on_each_member's_sign": {"agree": 3, "disagree": 0}, "on_each_pair's_order": {"agree": 3, "disagree": 0}, "mean_difference": -0.88, "mean_absolute_difference_as_percent_of_the_mean_size": 17.0, "mean_absolute_difference_in_changes_between_members_as_percent_of_their_mean_size": 4.8}, "ωB97M-V against r²SCAN+rVV10": {"on_each_member's_sign": {"agree": 3, "disagree": 0}, "on_each_pair's_order": {"agree": 3, "disagree": 0}, "mean_difference": -0.34, "mean_absolute_difference_as_percent_of_the_mean_size": 6.6, "mean_absolute_difference_in_changes_between_members_as_percent_of_their_mean_size": 9.1}, "RPBE against r²SCAN+rVV10": {"on_each_member's_sign": {"agree": 3, "disagree": 0}, "on_each_pair's_order": {"agree": 3, "disagree": 0}, "mean_difference": -1.78, "mean_absolute_difference_as_percent_of_the_mean_size": 34.5, "mean_absolute_difference_in_changes_between_members_as_percent_of_their_mean_size": 3.0}}}]}